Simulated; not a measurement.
{"formula": "GdBi3O4Cl4", "space_group": "Pmm2", "property": "Mössbauer parameters", "of": {"nucleus": "155Gd"}, "method": {"name": "r²SCAN+rVV10", "program": "dft", "known_error": "In our tests its isomer shifts missed 17 measured ones by 0.02 mm/s on average, of a range of 0.7."}, "notes": ["The parameters are for atoms at rest. Velocities are for the γ ray of 86.5 keV. The coupling is eQVzz, for the ground level's tabulated quadrupole moment Q of +1270 mb (Stone, IAEA, INDC(NDS)-0833, 2021).", "The isomer shift is against a source in SmPd₃, from the density at the nucleus by a straight line that is fitted to the measured shifts of 17 sites. Thirteen of those sites are in closely related silicides, and none is in an oxide. In our tests on three metals, Vzz was 0.4 to 1.6 times the measured one.", "Spin–orbit coupling is left out, which can move the gradients at and beside Gd and Bi. In our tests it moved some heavy elements' by next to nothing, and Bi's in Bi₂Se₃ by over half.", "The gradients are those of the magnetic state, whose order, uneven filling of the orbitals or slight distortion can give a site a gradient or an asymmetry that the structure's symmetry forbids.", "The remaining notes are on the crystal's structure and ground state.", "Without spin–orbit coupling, a wide gap in r²SCAN+rVV10 of an oxide of Bi is typically within about 10% of the measured edge of absorption.", "With spin–orbit coupling a gap in r²SCAN+rVV10 is usually too narrow, so it needn't be nearer the real one than the gap without.", "r²SCAN+rVV10 can choose the wrong magnetic order, or give one to a crystal that really has none."], "caution": "The crystal's structure or ground state is in some doubt; see the notes after the results.", "structure": {"cell": {"a": 3.874, "b": 7.789, "c": 7.279}, "sites": [["Gd", "1a", 0, 0, 0], ["Bi", "1b", 0, 0.5, 0.0117], ["Bi", "2h", 0.5, 0.2466, 0.3459], ["O", "1c", 0.5, 0, 0.1792], ["O", "1d", 0.5, 0.5, 0.175], ["O", "2g", 0, 0.2533, 0.1755], ["Cl", "1a", 0, 0, 0.5387], ["Cl", "1b", 0, 0.5, 0.5359], ["Cl", "2h", 0.5, 0.2296, 0.8302]], "relaxed_in": "r²SCAN+rVV10", "starting_structure": "a calculated one, made by putting other elements into a structure from the Materials Project or the Crystallography Open Database and relaxing it with the learned potential PET-OMat"}, "values": {"sites": {"Gd": {"isomer_shift_mm_per_s": 0.56, "quadrupole_coupling_mm_per_s": 4.06, "Vzz_1e21_V_per_m2": 9.23, "asymmetry": 0.37, "Vzz_axis": "along c"}}}, "ground_state": {"method": "r²SCAN+rVV10", "program": "dft", "energy_above_hull_meV_per_atom": 0, "magnetic_order": "antiferromagnetic"}, "notes_on_the_results": {"notes": ["No hyperfine field is given, since in our tests at Eu and Gd its contact part was 3 to 8 times the whole measured field.", "The remaining notes are on the crystal's structure and ground state.", "The crystal's strongest bonds, judged by their lengths, formed layers before its relaxation, and now form a three-dimensional network."]}, "run_times": {"this_property": ["r²SCAN+rVV10 single point with electric field gradients (24 atoms, 96 k-points, spin-polarised): 58 s on 16 vCPUs (Intel Xeon)."]}}